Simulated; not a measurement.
{"formula": "LaRuCuGa2", "space_group": "P4/nmm", "property": "optical response and colour of a metal", "method": {"name": "r²SCAN", "program": "dft", "known_error": "In our tests on 21 metals, its reflectance near 633 nm missed the measured one by 4 percentage points in the median, but by 19 to 28 in copper, TiN and AuAl₂, and in an earlier test by 38 in VN."}, "notes": ["The spectrum is that of independent particles, without local fields or spin–orbit coupling. The free electrons' damping isn't calculated, but taken as 0.1 eV. The transitions between bands are smeared by 0.1 eV, and their lifetimes, which would smooth peaks and dips, are left out.", "A reflectance is a flat surface's at normal incidence, and the colour is that of its mirror reflection in daylight. They and ε are means over polarisations. The film is free-standing and has that mean ε, and the sunlight is AM1.5G. The sphere is far smaller than the wavelength, and a value for a range is a mean over photon energy.", "r²SCAN puts the filled d bands of Cu too high, so any transitions from them begin too low, in a true metal by some tenths of an eV. r²SCAN misplaces the f levels of La, so the transitions from or to them are unreliable.", "The lowest plasmon is taken as the first energy at which ε₁ rises through zero with an ε₂ under 2, or under 5 if that zero is sharp. The strongest peak of energy loss can lie far higher. Over 8 eV ε₁ often grazes zero, so the plasmon can be many eV wide, and another zero could have counted. Its energy hasn't been tested against measurement."], "structure": {"origin_choice": 2, "cell": {"a": 4.385, "c": 9.718}, "sites": [["La", "2c", 0.25, 0.25, 0.2286], ["Ru", "2a", 0.75, 0.25, 0], ["Cu", "2c", 0.25, 0.25, 0.6225], ["Ga", "2b", 0.75, 0.25, 0.5], ["Ga", "2c", 0.25, 0.25, 0.8786]], "relaxed_in": "r²SCAN", "starting_structure": "a calculated one from the Open Quantum Materials Database"}, "values": {"unscreened_plasma_energy_of_free_electrons_eV": 4.35, "least_unscreened_plasma_energy_over_polarisations_eV": 3.61, "polarisation_of_plasmon_and_onset": "across c", "lowest_plasmon_eV": 13.11, "interband_onset_eV": null, "reflectance_percent": {"450 nm": 49, "550 nm": 57, "633 nm": 62, "650 nm": 63}, "permittivity_at_633_nm": {"ε1": -8.1, "ε2": 17}, "interband_ε2": {"0.5 eV": 69, "0.75 eV": 49, "1 eV": 43, "1.25 eV": 30, "1.5 eV": 24, "2 eV": 16, "3 eV": 11, "5 eV": 6.9}, "plasmonic_quality_−ε1/ε2_at_633_nm": 0.47, "colour_CIELAB": {"L*": 80, "a*": 2, "b*": 8, "C*": 8}, "sunlight_absorbed_by_an_opaque_piece_percent": 37, "daylight_through_a_10_nm_film_percent": 29, "width_of_hyperbolic_range_eV": 0.0, "absorption_of_a_small_sphere_in_water_um2_per_um3": {"400 to 700 nm": 20, "700 to 1350 nm": 4.9}, "mean_interband_ε2_from_800_to_2500_nm": 41}, "ground_state": {"method": "r²SCAN", "program": "dft", "energy_above_hull_meV_per_atom": 33, "magnetic_order": "none"}, "notes_on_the_results": {"notes": ["The free electrons' plasma energy is 4.35 eV (4.7 across c and 3.6 along c). The plasmon is given for light polarised across c, where the crystal conducts best. With the transitions between bands, the lowest plasmon lies at 13.11 eV, where that polarisation's ε₁ rises through zero and ε₂, with the free electrons' part, is 0.90.", "For light polarised across c, the ε₂ of the transitions between bands is already over 1 at 0.3 eV, the lowest energy that is looked at, so no onset is given. A clear window, in which it stays under 1 just above the plasmon, is looked for only where the plasmon lies under 5 eV.", "At 633 nm, by axis, ε is −10 + 18i across c and −3.6 + 17i along c. Depending on the polarisation, it reflects 65% across c and 55% along c, a contrast of 10 points.", "The absorption of a small sphere of it in water has no strong, clear peak between 0.5 and 5 eV, but rises to 75 μm² per μm³ by 5 eV. The sphere's plasmon needs ε₁ near −3.5 and a small ε₂.", "From 2.60 eV to 4.34 eV, ε₁ is negative for one polarisation and positive for another. But to count as hyperbolic it has to be larger in size than ε₂ in both, and no such range is 0.05 eV wide. Within that stretch it comes nearest at 2.88 eV, where ε is −2.7 + 9.6i across c and 2.9 + 12i along c."]}, "run_times": {"this_property": ["r²SCAN single point with independent-particle optics (10 atoms, 294 k-points, 147-point k-mesh for the optics, 163 bands, k·p interpolation between the k-points): 1.8 min on 4 vCPUs (AMD EPYC)."]}}